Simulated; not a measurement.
{"series": "Ir(EtCp)(cod)* → Ir(EtCp)* + cod* (EtCp is ethylcyclopentadienyl, C7H9) (cod is 1,5-cyclooctadiene, C8H12) on Ir(211)", "what_changes": "the layer that covers the face", "about": "These values are gathered from the members' own records, and the series may have further members that aren't given here. A pair of members is compared in the methods that have both. The methods disagree on it if two put it in opposite orders, each by more than any stated margin, and it's otherwise too close to tell if one is within that margin. Signs are counted likewise. A percentage is null where the mean size is within the margin. Agreement between methods doesn't show that they're right.", "quantities": [{"quantity": "the top above the free molecule, in eV", "methods_and_checks": ["Plane-wave PAW DFT. rev-vdW-DF2 made the structures and vibrations, from starts that learned potentials proposed, and r²SCAN+rVV10, optB88-vdW and RPBE are single points on those structures. optB88-vdW is close kin to rev-vdW-DF2, so their agreement shows little. RPBE has no dispersion, so it binds large fragments too weakly, to the slab and to each other. A star marks what is adsorbed. Energies are electronic, with no zero-point energy unless they say so. PET-MAD ran with D3 dispersion. A covered cell keeps its whole layer, and no barrier to getting through that is counted. Against 15 barriers of small molecules on Ru, Rh, Ir and NiAl, derived from measurements (three are those of functionals that match molecular beams, one of them RPBE), the mean absolute error was 0.41 eV (46% of the mean size) in rev-vdW-DF2, 0.50 (55%) in r²SCAN+rVV10, 0.35 (39%) in optB88-vdW and 0.16 (18%) in RPBE. On average rev-vdW-DF2 put the 7 from the gas 0.56 eV (77%) too low, the 5 splittings on the surface 0.29 eV (31%) too low and the 3 recombinations 0.28 eV (22%) too high. In rev-vdW-DF2, 29 differences between them of over 0.2 eV (0.87 on average) were 58% off, and 86% had the right sign. So rev-vdW-DF2 missed our pass mark (0.2 eV and 25%, with differences under 50% off and 85% right in sign). RPBE met it. Trends between faces are barely tested. No measured case had a halogen, a precursor or a large ligand, or was on Mo or a silicide. That check is of clean faces. Among spectators only two values were checked, water's binding among O on Ru and CO's barrier to burning among O on Rh (with 0.44 of a layer, against the measured 0.5), and the mean absolute error was 0.18 eV (20% of the mean size) in rev-vdW-DF2, 0.33 (37%) in r²SCAN+rVV10, 0.18 (21%) in optB88-vdW and 0.27 (30%) in RPBE. These are too few for a pass."], "members": [{"member": "none", "rev-vdW-DF2": -3.59, "r²SCAN+rVV10": -4.28, "optB88-vdW": -3.56, "RPBE": -0.29}, {"member": "(EtCp)*, 2 in the cell, or 1.1 a nm² (EtCp is ethylcyclopentadienyl, C7H9)", "note": "On the lowest proposed path DFT couldn't converge this step's saddle, so the barrier is only an estimate, which may be too high or too low. Its own record lists doubts. ", "rev-vdW-DF2": -2.71, "r²SCAN+rVV10": -3.37, "optB88-vdW": -2.74, "RPBE": 0.75}, {"member": "H*, 10 in the cell, or 5.5 a nm²", "note": "On the lowest proposed path DFT couldn't converge this step's saddle, so the barrier is only an estimate, which may be too high or too low. Its own record lists doubts.", "r²SCAN+rVV10": -2.32, "optB88-vdW": -1.65, "RPBE": 1.52}, {"member": "O*, 14 in the cell, or 7.7 a nm²", "note": "Its own record lists doubts.", "rev-vdW-DF2": -0.91, "r²SCAN+rVV10": -1.46, "optB88-vdW": -1.42, "RPBE": 1.29}]}]}